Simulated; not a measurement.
{"formula": "Rb2LiMoF6", "space_group": "Fm-3m", "property": "refractive index and optical absorption", "method": {"name": "r²SCAN+U by independent particles, moved to HSE06's gap, without excitons, local fields, phonons or spin–orbit coupling", "program": "dft", "known_error": "We have no test on magnets, and in our tests on 54 other crystals with direct gaps over 1.2 eV, it missed the refractive index measured below the gap by 3% on average."}, "notes": ["In a magnet one shift for all transitions is crude, and those within an ion's own shell, which colour many such crystals, are missing.", "The onsets share the error of HSE06's gap. In our one test on a magnet of a 4d or 5d metal HSE06's gap was about 2 eV wider than the measured one, and in 44 magnetic insulators of 3d metals it missed by 0.7 eV on average.", "The remaining notes are on the crystal's structure and ground state.", "The gap in r²SCAN+U may be too narrow, but a U on Mo or W can also open a gap in a crystal that is really a metal.", "r²SCAN+U can choose the wrong magnetic order, or give one to a crystal that really has none."], "caution": "The crystal's structure or ground state is in some doubt; see the notes after the results.", "structure": {"cell": {"a": 8.342}, "sites": [["Rb", "8c", 0.25, 0.25, 0.25], ["Li", "4a", 0, 0, 0], ["Mo", "4b", 0.5, 0.5, 0.5], ["F", "24e", 0.2518, 0, 0]], "relaxed_in": "r²SCAN+U (U = 2.7 eV on Mo)", "starting_structure": "a calculated one from the Materials Project"}, "values": {"refractive_index_at_long_wavelengths": 1.57, "electronic_permittivity": 2.48, "refractive_index_at_589_nm": 1.59, "abbe_number": 64, "onset_of_direct_absorption_at_1_per_μm_eV": 4.64, "onset_above_band_gap_eV": 0.16, "onset_of_direct_absorption_at_10_per_μm_eV": 7.75, "direct_absorption_at_589_nm_per_μm": 0, "efficiency_of_an_ideal_solar_cell_0.5_μm_thick_by_direct_absorption_percent": 0.0}, "ground_state": {"method": "r²SCAN+U", "program": "dft", "energy_above_hull_meV_per_atom": 0, "magnetic_order": "antiferromagnetic", "kind_of_order_is_decided_in_this_method": false}, "notes_on_the_results": {"notes": ["Every transition is moved down by 0.44 eV, which makes the least direct gap 4.57 eV, as in HSE06. The band gap in HSE06 is 4.47 eV, and without phonons nothing is absorbed between the two.", "The transition across r²SCAN+U's least direct gap is forbidden or nearly so: its Kane energy 2|p|²/m is under 0.01 eV. No transition at that point up to 3.0 eV higher has a mean Kane energy of 1 eV.", "The polarisations' onsets lie close together: their spread, from where one reaches 1 per μm to where all do, is 0.02 eV.", "Up to 12 eV, the mean ε₂, smoothed by 0.1 eV, has peaks of 2.2 at 8.0 eV, 2.8 at 9.3 eV, 2.5 at 10.1 eV and 2.0 at 11.3 eV.", "The remaining notes are on the crystal's structure and ground state.", "The magnetic order is undecided, since the lowest states are too close to rank with confidence."]}, "run_times": {"this_property": ["HSE06 single point with band energies (20 atoms, 32 k-points, bands at 1 k-point, spin-polarised): 24 s on 16 vCPUs (Intel Xeon).", "PBEsol+U single point (20 atoms, 8 k-points, spin-polarised): 7 s on 4 vCPUs (Intel Xeon).", "HSE06 single point (20 atoms, 32 k-points, spin-polarised): 12 s on 16 vCPUs (AMD EPYC).", "r²SCAN+U single point with independent-particle optics (20 atoms, 216 k-points, 149 bands, k·p interpolation between the k-points, spin-polarised): 46 s on 16 vCPUs (Intel Xeon).", "r²SCAN+U single point with independent-particle optics (20 atoms, 216 k-points, 1 k-point for the optics, 49 empty bands, spin-polarised): 26 s on 16 vCPUs (Intel Xeon).", "Together these used 29 vCPU-minutes."]}}